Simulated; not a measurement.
{"formula": "La3AgSnSe7", "space_group": "P6_3", "property": "refractive index and optical absorption", "method": {"name": "r²SCAN+rVV10 by independent particles, moved to HSE06's gap, without excitons, local fields, phonons or spin–orbit coupling", "program": "dft", "known_error": "In our tests on 54 crystals with direct gaps over 1.2 eV, it missed the refractive index measured below the gap by 3% on average, while Abbe numbers were about a quarter too high, and absorption near the edge was often only half the measured."}, "notes": ["r²SCAN+rVV10 misplaces the f levels of La, so the transitions from or to them are unreliable.", "The onsets share the error of HSE06's gap. In our tests on 80 compounds of Cu or Ag, HSE06 missed the measured gap by 0.35 eV on average, and was usually too narrow.", "Coordinates of k are in the reciprocal axes of the conventional cell.", "The remaining notes are on the crystal's structure and ground state.", "r²SCAN+rVV10 puts Cu's and Ag's filled d levels too high, so such a compound's gap is typically 0.6 to 1.1 eV too narrow, and can close."], "caution": "Some of these results are doubtful; see the notes after them.", "values": {"refractive_index_at_long_wavelengths": 2.8, "electronic_permittivity": 7.81, "refractive_index_at_589_nm": 3.09, "refractive_index_at_589_nm_by_polarisation": {"across c": 3.09, "along c": 3.08}, "birefringence_at_long_wavelengths": 0.024, "birefringence_at_589_nm": 0.011, "abbe_number": null, "onset_of_direct_absorption_at_1_per_μm_eV": 2.59, "onset_above_band_gap_eV": 0.37, "onset_of_direct_absorption_at_10_per_μm_eV": 2.8, "direct_absorption_at_589_nm_per_μm": 0, "efficiency_of_an_ideal_solar_cell_0.5_μm_thick_by_direct_absorption_percent": 9.7}, "structure": {"cell": {"a": 10.839, "c": 6.26}, "sites": [["Ag", "2a", 0, 0, 0], ["La", "6c", 0.1347, 0.3576, 0.4409], ["Sn", "2b", "1/3", "2/3", 0.8586], ["Se", "2b", "1/3", "2/3", 0.2558], ["Se", "6c", 0.0886, 0.5734, 0.6914], ["Se", "6c", 0.1037, 0.2691, 0.9628]], "relaxed_in": "r²SCAN+rVV10", "starting_structure": "a calculated one from the Materials Project"}, "ground_state": {"method": "r²SCAN+rVV10", "program": "dft", "energy_above_hull_meV_per_atom": 0, "magnetic_order": "none"}, "notes_on_the_results": {"notes": ["Every transition is moved up by 0.52 eV, which makes the least direct gap 2.32 eV, as in HSE06. The band gap in HSE06 is 2.22 eV, and without phonons nothing is absorbed between the two.", "The transition across r²SCAN+rVV10's least direct gap, at a point near k = (0, 0, 0.29), is forbidden or nearly so: its Kane energy 2|p|²/m is under 0.01 eV. The first transition at that point whose mean Kane energy is 1 eV or more lies 1.51 eV higher.", "The polarisations' onsets lie close together: their spread, from where one reaches 1 per μm to where all do, is 0.03 eV.", "Up to 9 eV, the mean ε₂, smoothed, has a peak of 11 at 5.5 eV.", "The mean index rises by 0.3924 from 656 to 486 nm, for an Abbe number of 5.3, which doesn't count, since the crystal absorbs at or near those wavelengths.", "Sunlight (AM1.5G) offers 10.3 mA/cm² above the band gap of 2.22 eV, of which a film 500 nm thick on a mirror, with no reflection at its front, absorbs 5.6 by direct transitions. With only the radiative loss of a perfect absorber with that gap, a film's efficiency would be 9.7%.", "Spin–orbit coupling, which is left out, narrows the least direct gap by 0.11 eV, and may move the onsets by as much."]}, "run_times": {"this_property": ["HSE06 single point with band energies (24 atoms, 36 k-points, bands at 4 k-points): 98 s on 32 vCPUs (AMD EPYC).", "r²SCAN+rVV10 single point with independent-particle optics, 2 runs (24 atoms, 45 k-points): 41 s (1 k-point for the optics, 115 empty bands) and 16 min (186 empty bands) on 16 vCPUs (AMD EPYC).", "Together these used 5.4 vCPU-hours."]}}